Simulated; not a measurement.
{"formula": "Sr2PN3", "space_group": "Cmcm", "property": "band gap under pressure", "method": {"name": "r²SCAN, from cells of slightly less and more volume with the shape and atoms relaxed, at 0 K", "program": "dft", "known_error": "In our tests of r²SCAN on nine mostly stiff crystals without moments, the gap's dE/d ln V was on average 1.0 eV from the measured one and its dE/dP 7 meV per GPa, though a soft crystal's error per GPa can be many times that."}, "notes": ["The remaining notes are on the crystal's structure and ground state.", "The gap in r²SCAN is typically 20 to 30% too narrow, by our tests."], "caution": "Some of these results are doubtful; see the notes after them.", "values": {"gap_slope_with_pressure_meV_per_GPa": 5.2, "gap_slope_with_log_volume_eV": -0.56, "least_direct_gap_slope_with_log_volume_eV": -0.71, "hydrostatic_bulk_modulus_GPa": 109}, "structure": {"cell": {"a": 11.311, "b": 5.995, "c": 5.348}, "sites": [["Sr", "8g", 0.149, 0.2711, 0.25], ["P", "4c", 0, 0.8291, 0.25], ["N", "4a", 0, 0, 0], ["N", "8g", 0.1256, 0.697, 0.25]], "relaxed_in": "r²SCAN", "starting_structure": "a guess, made by putting other elements into another crystal's structure, and relaxing or resizing it with learned potentials"}, "ground_state": {"method": "r²SCAN", "program": "dft", "energy_above_hull_meV_per_atom": 96, "band_gap_eV": 2.07, "magnetic_order": "none"}, "notes_on_the_results": {"notes": ["With 2% less and more volume (steps of 0.02 in ln V), and the shape and atoms relaxed, the pressure changes by +2.28 and −2.08 GPa, which is a bulk modulus of 109 GPa. Each 1% of volume changes a by 0.34%, b by 0.41% and c by 0.25%.", "The r²SCAN gap changes by +10 meV when squeezed and by −12 meV when stretched, so dE/d ln V is −0.56 eV and dE/dP is 5.2 meV per GPa.", "The least direct gap changes by +13 meV when squeezed and by −15 meV when stretched, so its dE/d ln V is −0.71 eV and its dE/dP is 6.5 meV per GPa.", "A slope of under 1 eV in the volume is within the method's error, so even its sign is unsure.", "The remaining notes are on the crystal's structure and ground state.", "The crystal lies 96 meV per atom above another structure of this formula, one built by analogy with a form of Ca₂PN₃, in space group Cmce."]}, "run_times": {"this_property": ["r²SCAN relaxation in a fixed cell, 6 runs (12 atoms, 240 k-points): from 9 s (1 step) to 18 s (2 steps) on 16 vCPUs (Intel Xeon), summing to 78 s.", "r²SCAN single point with band energies, 3 runs (12 atoms, 48 k-points): from 14 s (bands at 36 k-points) to 16 s (bands at 49 k-points) on 4 vCPUs (Intel Xeon), summing to 46 s.", "Together these used 24 vCPU-minutes."]}}